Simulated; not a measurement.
{"formula": "Cs3AcNp2O9", "space_group": "P-3m1", "property": "Mössbauer parameters", "of": {"nucleus": "237Np"}, "method": {"name": "r²SCAN", "program": "dft", "known_error": "In our tests its isomer shifts missed 6 measured ones by 6 mm/s on average, of a range of 92."}, "notes": ["The parameters are for atoms at rest. They are calculated with harder PAW data than usual. Velocities are for the γ ray of 59.54 keV. They are calculated without the U, on the structure and in the magnetic order that r²SCAN+U gave. The coupling is eQVzz, for the ground level's tabulated quadrupole moment Q of +3886 mb (Stone, IAEA, INDC(NDS)-0833, 2021).", "The isomer shift is against NpAl₂, from the density at the nucleus by a straight line that is fitted to the measured shifts of 6 sites. So few sites, of which only one is in a metal, make the known error itself unsure. The one of Np(VI) was missed by 16 mm/s when it was left out of the fit. We haven't compared this nucleus's calculated couplings with measured ones.", "Spin–orbit coupling is left out, which can move the gradients at and beside Np. In our tests it moved some heavy elements' by next to nothing, and Bi's in Bi₂Se₃ by over half.", "The gradients are those of the magnetic state, whose order, uneven filling of the orbitals or slight distortion can give a site a gradient or an asymmetry that the structure's symmetry forbids.", "The line was fitted to shifts from −57 to +35 mm/s, so one outside that range may be further off.", "The remaining notes are on the crystal's structure and ground state.", "The ground state's moments on neptunium are the spins alone, without the orbital moments that spin–orbit coupling brings. The real moments on neptunium, and their order, may be quite different, or they may vanish.", "With spin–orbit coupling a gap in r²SCAN+U is usually too narrow, so it needn't be nearer the real one than the gap without.", "r²SCAN+U can choose the wrong magnetic order, or give one to a crystal that really has none."], "caution": "The crystal's structure or ground state is in some doubt; see the notes after the results.", "structure": {"cell": {"a": 6.328, "c": 7.768}, "sites": [["Cs", "1a", 0, 0, 0], ["Cs", "2d", "1/3", "2/3", 0.336], ["Ac", "1b", 0, 0, 0.5], ["Np", "2d", "1/3", "2/3", 0.8452], ["O", "3e", 0.5, 0, 0], ["O", "6i", 0.1843, 0.8157, 0.6931]], "relaxed_in": "r²SCAN+U (U = 1 eV on Np)", "starting_structure": "a calculated one from the Alexandria database"}, "values": {"sites": {"Np": {"isomer_shift_mm_per_s": -58, "quadrupole_coupling_mm_per_s": null}}}, "ground_state": {"method": "r²SCAN+U", "program": "dft", "energy_above_hull_meV_per_atom": 45, "magnetic_order": "antiferromagnetic"}, "notes_on_the_results": {"notes": ["At Np the calculation gives a quadrupole coupling eQVzz of +21.00 mm/s, from Vzz = +10.7 along c and η = 0, with Vzz in 10²¹ V/m².", "No quadrupole coupling is given as a value, since the f shell may be partly filled, and this calculation can't be relied on for which of its orbitals are filled.", "No hyperfine field is given, since at Np it usually comes mostly from the 5f electrons' orbital moment, which needs spin–orbit coupling.", "The remaining notes are on the crystal's structure and ground state.", "The electrons with a U may settle in several states, and this is the lowest that a search found in this cell."]}, "run_times": {"this_property": ["r²SCAN single point, 2 runs (15 atoms, spin-polarised): 74 s (36 k-points) and 2.1 min (144 k-points) on 4 vCPUs (Intel Xeon).", "r²SCAN single point with electric field gradients (15 atoms, 144 k-points, spin-polarised, 800 eV cutoff): 37 s on 16 vCPUs (AMD EPYC).", "Together these used 23 vCPU-minutes."]}}